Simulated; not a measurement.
{"formula": "HfNBr", "space_group": "Pmmn", "property": "band gap", "method": {"name": "HSE06, without phonons or spin–orbit coupling, but for the values that name the coupling", "program": "dft", "known_error": "In our tests on 150 semiconductors to which it gave 1 to 4 eV, HSE06 missed the measured gap by 0.3 eV on average, and was up to about 1 eV too narrow in ionic ones."}, "notes": ["The change that spin–orbit coupling makes to the gap is from HSE06 made self-consistent with it.", "The remaining notes are on the crystal's structure and ground state.", "A real form can lie above another if it is made at high pressure or temperature. DFT can also misrank two forms, as r²SCAN puts rutile above anatase, and hcp Co above bcc."], "values": {"band_gap_eV": 3.23, "gap_type": "direct", "valence_top_at": "Γ", "conduction_bottom_at": "Γ", "least_direct_gap_eV": 3.23, "band_gap_with_spin_orbit_eV": 3.25, "least_direct_gap_with_spin_orbit_eV": 3.25}, "structure": {"origin_choice": 2, "cell": {"a": 3.558, "b": 4.099, "c": 8.638}, "sites": [["Hf", "2a", 0.25, 0.25, 0.0998], ["N", "2b", 0.25, 0.75, 0.0354], ["Br", "2b", 0.25, 0.75, 0.6605]], "relaxed_in": "r²SCAN+rVV10", "starting_structure": "a measured one from the Crystallography Open Database"}, "ground_state": {"method": "r²SCAN+rVV10", "program": "dft", "energy_above_hull_meV_per_atom": 22, "band_gap_eV": 2.51, "band_gap_with_spin_orbit_eV": 2.53, "magnetic_order": "none"}, "notes_on_the_results": {"notes": ["The remaining notes are on the crystal's structure and ground state.", "The crystal lies 22 meV per atom above another structure of this formula, one from the Materials Project in space group R-3m."]}, "run_times": {"this_property": ["HSE06 single point with band energies (6 atoms, 108 k-points, bands at 1 k-point): 18 s on 16 vCPUs (AMD EPYC).", "HSE06 single point (6 atoms, 32 k-points): 7 s on 16 vCPUs (AMD EPYC).", "HSE06+SOC single point (6 atoms, 32 k-points): 26 s on 16 vCPUs (AMD EPYC).", "Together these used 14 vCPU-minutes."]}}